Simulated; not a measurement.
{"formula": "C13H10AgF3N4O3S", "space_group": "P-1", "property": "electric field gradients and quadrupole couplings", "method": {"name": "r²SCAN+rVV10", "program": "dft", "known_error": "In our tests on 74 crystals, 83 quadrupole couplings of various elements lay typically 10% from the measured ones, and within 25% four times in five, though small ones can be far off."}, "notes": ["The gradients are for atoms at rest. Vzz is the tensor's principal value of largest size. A coupling is the size of eQVzz/h, for the isotope's tabulated quadrupole moment Q (Stone, IAEA, INDC(NDS)-0833, 2021). A site's number counts its element's sites in the structure's order.", "Our tests had no ²H, and no ¹⁴N in a molecule. Where water or a CH₃, NH₃ or NH₄ group turns, a measured coupling is an average, and can be far smaller.", "The remaining notes are on the crystal's structure and ground state.", "r²SCAN+rVV10 puts Cu's and Ag's filled d levels too high, so such a compound's gap is typically 0.6 to 1.1 eV too narrow, and can close."], "caution": "Some of these results are doubtful; see the notes after them.", "values": {"sites": {"Ag": {"Vzz_1e21_V_per_m2": -22.7, "asymmetry": 0.49}, "C1": {"Vzz_1e21_V_per_m2": 3.06, "asymmetry": 0.06}, "C2": {"Vzz_1e21_V_per_m2": 3.46, "asymmetry": 0.26}, "C3": {"Vzz_1e21_V_per_m2": 3.05, "asymmetry": 0.95}, "C4": {"Vzz_1e21_V_per_m2": 2.98, "asymmetry": 0.91}, "C5": {"Vzz_1e21_V_per_m2": 3.51, "asymmetry": 0.11}, "C6": {"Vzz_1e21_V_per_m2": 3.2, "asymmetry": 0.14}, "C7": {"Vzz_1e21_V_per_m2": 3.02, "asymmetry": 0.86}, "C8": {"Vzz_1e21_V_per_m2": 3.19, "asymmetry": 0.11}, "C9": {"Vzz_1e21_V_per_m2": 3.26, "asymmetry": 0.93}, "C10": {"Vzz_1e21_V_per_m2": -4.06, "asymmetry": 0.02}, "C11": {"Vzz_1e21_V_per_m2": 3.46, "asymmetry": 0.24}, "C12": {"Vzz_1e21_V_per_m2": 3.02, "asymmetry": 0.08}, "C13": {"Vzz_1e21_V_per_m2": 3.81, "asymmetry": 0.19}, "O1": {"Vzz_1e21_V_per_m2": 11.9, "asymmetry": 0.33, "isotope": "17O", "quadrupole_coupling_size_MHz": 7.38, "highest_NQR_line_MHz": 2.17}, "O2": {"Vzz_1e21_V_per_m2": 11.6, "asymmetry": 0.35, "isotope": "17O", "quadrupole_coupling_size_MHz": 7.2, "highest_NQR_line_MHz": 2.11}, "O3": {"Vzz_1e21_V_per_m2": 11.8, "asymmetry": 0.29, "isotope": "17O", "quadrupole_coupling_size_MHz": 7.3, "highest_NQR_line_MHz": 2.15}, "N1": {"Vzz_1e21_V_per_m2": -6.16, "asymmetry": 0.21, "Vzz_axis": "at 59° to its shortest bond (to C)", "isotope": "14N", "quadrupole_coupling_size_MHz": 3.04, "highest_NQR_line_MHz": 2.44}, "N2": {"Vzz_1e21_V_per_m2": -6.09, "asymmetry": 0.18, "Vzz_axis": "at 59° to its shortest bond (to C)", "isotope": "14N", "quadrupole_coupling_size_MHz": 3.01, "highest_NQR_line_MHz": 2.39}, "N3": {"Vzz_1e21_V_per_m2": -10.8, "asymmetry": 0.02, "Vzz_axis": "at 42° to its shortest bond (to C)", "isotope": "14N", "quadrupole_coupling_size_MHz": 5.32, "highest_NQR_line_MHz": 4.01}, "N4": {"Vzz_1e21_V_per_m2": -10.4, "asymmetry": 0.04, "Vzz_axis": "at 40° to its shortest bond (to C)", "isotope": "14N", "quadrupole_coupling_size_MHz": 5.15, "highest_NQR_line_MHz": 3.92}, "H1": {"Vzz_1e21_V_per_m2": 2.79, "asymmetry": 0.07, "isotope": "2H", "quadrupole_coupling_size_MHz": 0.193, "highest_NQR_line_MHz": 0.148}, "H2": {"Vzz_1e21_V_per_m2": 2.81, "asymmetry": 0.07, "isotope": "2H", "quadrupole_coupling_size_MHz": 0.194, "highest_NQR_line_MHz": 0.149}, "H3": {"Vzz_1e21_V_per_m2": 2.71, "asymmetry": 0.06, "isotope": "2H", "quadrupole_coupling_size_MHz": 0.187, "highest_NQR_line_MHz": 0.143}, "H4": {"Vzz_1e21_V_per_m2": 2.74, "asymmetry": 0.07, "isotope": "2H", "quadrupole_coupling_size_MHz": 0.189, "highest_NQR_line_MHz": 0.145}, "H5": {"Vzz_1e21_V_per_m2": 2.77, "asymmetry": 0.09, "isotope": "2H", "quadrupole_coupling_size_MHz": 0.192, "highest_NQR_line_MHz": 0.148}, "H6": {"Vzz_1e21_V_per_m2": 2.74, "asymmetry": 0.06, "isotope": "2H", "quadrupole_coupling_size_MHz": 0.19, "highest_NQR_line_MHz": 0.145}, "H7": {"Vzz_1e21_V_per_m2": 2.88, "asymmetry": 0.04, "isotope": "2H", "quadrupole_coupling_size_MHz": 0.199, "highest_NQR_line_MHz": 0.151}, "H8": {"Vzz_1e21_V_per_m2": 2.92, "asymmetry": 0.04, "isotope": "2H", "quadrupole_coupling_size_MHz": 0.201, "highest_NQR_line_MHz": 0.153}, "H9": {"Vzz_1e21_V_per_m2": 2.71, "asymmetry": 0.08, "isotope": "2H", "quadrupole_coupling_size_MHz": 0.187, "highest_NQR_line_MHz": 0.144}, "H10": {"Vzz_1e21_V_per_m2": 2.61, "asymmetry": 0.05, "isotope": "2H", "quadrupole_coupling_size_MHz": 0.18, "highest_NQR_line_MHz": 0.137}, "S": {"Vzz_1e21_V_per_m2": 2.86, "asymmetry": 0.21, "isotope": "33S", "quadrupole_coupling_size_MHz": 4.79, "highest_NQR_line_MHz": 2.42}, "F1": {"Vzz_1e21_V_per_m2": 27.2, "asymmetry": 0.02}, "F2": {"Vzz_1e21_V_per_m2": 27.1, "asymmetry": 0.01}, "F3": {"Vzz_1e21_V_per_m2": 27.3, "asymmetry": 0.03}}}, "structure": {"cell": {"a": 8.777, "b": 8.766, "c": 10.68, "alpha": 74.89, "beta": 71.03, "gamma": 84.09}, "sites": [["Ag", "2i", 0.1224, 0.1282, 0.4437], ["C", "2i", 0.0563, 0.3754, 0.7661], ["C", "2i", 0.0918, 0.5449, 0.2237], ["C", "2i", 0.1086, 0.6507, 0.4042], ["C", "2i", 0.1134, 0.284, 0.6718], ["C", "2i", 0.1589, 0.451, 0.1236], ["C", "2i", 0.1744, 0.559, 0.312], ["C", "2i", 0.1904, 0.9964, 0.1898], ["C", "2i", 0.2696, 0.9095, 0.0956], ["C", "2i", 0.3951, 0.947, 0.2881], ["C", "2i", 0.4167, 0.6801, 0.6418], ["C", "2i", 0.4182, 0.8371, 0.0994], ["C", "2i", 0.4823, 0.8595, 0.197], ["C", "2i", 0.5003, 0.2575, 0.9973], ["O", "2i", 0.1164, 0.7575, 0.6652], ["O", "2i", 0.2213, 0.7926, 0.8415], ["O", "2i", 0.3059, 0.969, 0.612], ["N", "2i", 0.0325, 0.2704, 0.5881], ["N", "2i", 0.2501, 0.0127, 0.2863], ["N", "2i", 0.3053, 0.4001, 0.1037], ["N", "2i", 0.3569, 0.3141, 0.0055], ["H", "2i", 0.0754, 0.0548, 0.1897], ["H", "2i", 0.1262, 0.3833, 0.8312], ["H", "2i", 0.0838, 0.4261, 0.0676], ["H", "2i", 0.1679, 0.6638, 0.4752], ["H", "2i", 0.2259, 0.2173, 0.6619], ["H", "2i", 0.2176, 0.8973, 0.0196], ["H", "2i", 0.2891, 0.4985, 0.3072], ["H", "2i", 0.4019, 0.1923, 0.7981], ["H", "2i", 0.4403, 0.9655, 0.3659], ["H", "2i", 0.4361, 0.7221, 0.9363], ["S", "2i", 0.2457, 0.8154, 0.697], ["F", "2i", 0.3935, 0.5345, 0.7234], ["F", "2i", 0.438, 0.6689, 0.5141], ["F", "2i", 0.4464, 0.2665, 0.3565]], "relaxed_in": "r²SCAN+rVV10", "starting_structure": "a measured one from the Crystallography Open Database"}, "ground_state": {"method": "r²SCAN+rVV10", "program": "dft", "energy_above_hull_meV_per_atom": 340, "magnetic_order": "none"}, "notes_on_the_results": {"notes": ["By Löwdin's projections, N1's p orbital along the axis of Vzz holds 1.55 electrons, and the two across it 1.20 each on average; N3's p orbital along the axis of Vzz holds 1.56 electrons, and the two across it 1.08 each on average; N4's p orbital along the axis of Vzz holds 1.56 electrons, and the two across it 1.08 each on average. These counts move charge from anions to cations, so they compare only between sites with like neighbours, and to about 0.03 electron. In our tests such counts followed large changes of a gradient, but not always those of about 10%.", "Where the asymmetry is near 1, Vzz's sign and axis say little.", "The remaining notes are on the crystal's structure and ground state.", "Its volume ends 6% smaller than in the measured structure from which it began. The calculation leaves out thermal and zero-point expansion."]}, "run_times": {"this_property": ["r²SCAN+rVV10 single point with electric field gradients (70 atoms, 60 k-points): 41 s on 16 vCPUs (AMD EPYC).", "r²SCAN+rVV10 single point (70 atoms, 60 k-points): 73 s on 16 vCPUs (AMD EPYC).", "Together these used 30 vCPU-minutes."]}}